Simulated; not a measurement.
{"formula": "CdSnSbAs", "space_group": "R3m", "property": "electric field gradients and quadrupole couplings", "method": {"name": "r²SCAN+rVV10", "program": "dft", "known_error": "In our tests on 74 crystals, 83 quadrupole couplings of various elements lay typically 10% from the measured ones, and within 25% four times in five, though small ones can be far off."}, "notes": ["The gradients are for atoms at rest. Vzz is the tensor's principal value of largest size. A coupling is the size of eQVzz/h, for the isotope's tabulated quadrupole moment Q (Stone, IAEA, INDC(NDS)-0833, 2021).", "Spin–orbit coupling is left out, which can move the gradients at and beside Sn and Sb. In our tests it moved some heavy elements' by next to nothing, and Bi's in Bi₂Se₃ by over half."], "caution": "Some of these results are doubtful; see the notes after them.", "structure": {"cell": {"a": 4.454, "c": 21.735}, "sites": [["Cd", "3a", 0, 0, 0], ["Sn", "3a", 0, 0, 0.4722], ["Sb", "3a", 0, 0, 0.8637], ["As", "3a", 0, 0, 0.3542]], "relaxed_in": "r²SCAN+rVV10", "starting_structure": "a calculated one from the Alexandria database"}, "values": {"sites": {"Cd": {"Vzz_1e21_V_per_m2": 14.3, "asymmetry": 0.0}, "Sn": {"Vzz_1e21_V_per_m2": -9.38, "asymmetry": 0.0}, "Sb": {"Vzz_1e21_V_per_m2": -15.8, "asymmetry": 0.0, "isotope": "121Sb", "quadrupole_coupling_size_MHz": 208, "highest_NQR_line_MHz": 62.4}, "As": {"Vzz_1e21_V_per_m2": 18.3, "asymmetry": 0.0, "Vzz_axis": "along c (towards a neighbouring Sn)", "isotope": "75As", "quadrupole_coupling_size_MHz": 138, "highest_NQR_line_MHz": 69.0}}}, "ground_state": {"method": "r²SCAN+rVV10", "program": "dft", "energy_above_hull_meV_per_atom": 22, "magnetic_order": "none"}, "notes_on_the_results": {"notes": ["By Löwdin's projections, As's p orbital along the axis of Vzz holds 1.13 electrons, and the two across it 1.55 each on average. These counts move charge from anions to cations, so they compare only between sites with like neighbours, and to about 0.03 electron. In our tests such counts followed large changes of a gradient, but not always those of about 10%.", "At Cd, Sn and Sb, a coarser mesh of k-points may change the gradient by up to a quarter, or by 0.04 × 10²¹ V/m² where it is small.", "The remaining notes are on the crystal's structure and ground state.", "The ground state's bands, in r²SCAN+rVV10, touch or overlap only slightly, and that functional can close a real gap."]}, "run_times": {"this_property": ["r²SCAN+rVV10 single point with electric field gradients, 2 runs (4 atoms): 16 s (4,000 k-points) and 26 s (8,788 k-points) on 16 vCPUs (AMD EPYC).", "r²SCAN+rVV10 single point (4 atoms, 1,728 k-points): 40 s on 4 vCPUs (AMD EPYC).", "Together these used 14 vCPU-minutes."]}}